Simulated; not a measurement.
{"material": "amorphous Si₅₈N₃₀H₁₂ at 2.165 g/cm³", "nominal_atomic_percent": {"H": 12.0, "N": 30.0, "Si": 58.0}, "how_its_cells_were_made": "Learned potentials (NEPs) cooled 6 melts of about 110 atoms (starting temperature 3400 to 3900 K) at 7.4 to 140 K/ps, at the stated density. Of several coolings of each, the amorphous one of lowest energy was annealed by the learned potential PET-MAD. The amorphous ones were 6 from NEP89. VASP, in r²SCAN+rVV10 without spin, then relaxed each glass's atoms at 0 K. Springs hindered gas molecules from forming while it was hot. The density is an input. So fast a quench leaves far more dangling bonds than a real film has, and the composition may really crystallise or unmix.", "cell": "Number 4 of 6. One cell's values scatter about the glass's.", "atoms_in_the_cell": {"H": 13, "N": 33, "Si": 63}, "structure": {"method": "A learned potential's quench, last relaxed in r²SCAN+rVV10 by our DFT code.", "cubic_cell_side_angstrom": 11.985, "positions_angstrom": {"H": [[0.67, 8.61, 5.75], [5.24, 10.25, 1.16], [11.16, 3.56, 8.47], [7.97, 5.99, 6.04], [1.89, 5.84, 5.25], [2.62, 5.53, 2.96], [10.19, 0.65, 4.89], [11.79, 3.75, 11.57], [8.59, 10.86, 6.66], [11.25, 6.07, 3.17], [11.68, 1.96, 6.72], [10.56, 6.35, 1.0], [2.4, 3.68, 6.9]], "N": [[4.78, 10.71, 7.15], [10.96, 11.62, 2.58], [2.39, 7.99, 3.82], [3.52, 6.09, 11.86], [4.47, 6.22, 4.68], [11.0, 8.24, 11.33], [3.23, 8.53, 1.24], [1.96, 8.53, 10.84], [8.28, 9.15, 11.96], [0.21, 10.58, 0.19], [5.85, 7.75, 0.8], [8.59, 7.24, 9.72], [3.94, 8.59, 8.76], [6.65, 8.09, 5.19], [9.42, 9.53, 9.33], [11.02, 10.17, 7.08], [0.99, 7.55, 1.21], [9.29, 7.39, 4.25], [1.96, 10.19, 7.34], [3.27, 10.78, 4.62], [4.94, 8.91, 3.3], [1.3, 10.16, 2.65], [5.83, 6.65, 10.09], [0.43, 11.15, 5.02], [9.82, 10.03, 4.57], [10.71, 8.86, 2.11], [6.65, 8.91, 8.47], [8.92, 8.31, 6.84], [5.4, 6.6, 7.34], [0.2, 10.12, 9.5], [3.94, 8.51, 5.94], [7.74, 9.11, 2.74], [6.16, 10.98, 4.54]], "Si": [[3.59, 3.26, 7.7], [6.88, 0.48, 3.88], [5.13, 4.62, 4.86], [5.42, 7.66, 8.73], [4.82, 8.89, 1.59], [5.18, 7.34, 5.8], [0.36, 9.29, 10.96], [0.73, 0.21, 11.71], [9.47, 0.75, 11.3], [9.38, 8.5, 10.72], [9.83, 0.65, 8.96], [11.43, 2.83, 2.72], [3.25, 9.53, 10.09], [11.76, 10.3, 1.85], [5.29, 11.03, 10.59], [9.23, 3.82, 4.26], [5.36, 4.81, 7.24], [9.43, 8.88, 3.34], [5.34, 6.38, 11.75], [0.57, 9.98, 6.3], [6.46, 9.32, 3.95], [8.18, 7.38, 5.59], [7.13, 1.57, 6.06], [8.73, 3.24, 6.52], [7.52, 8.13, 1.24], [2.44, 7.49, 0.15], [10.71, 10.52, 8.74], [6.98, 4.16, 3.35], [0.77, 3.66, 0.73], [4.7, 1.76, 6.08], [1.68, 1.71, 3.37], [2.81, 6.34, 4.19], [4.71, 11.43, 5.55], [4.28, 2.45, 0.68], [9.57, 9.81, 6.26], [6.75, 2.13, 9.58], [3.77, 2.79, 4.2], [1.76, 11.33, 3.93], [8.13, 5.82, 1.83], [3.56, 9.48, 7.3], [2.95, 4.36, 11.88], [8.34, 8.47, 8.47], [5.54, 2.27, 2.72], [4.75, 1.42, 10.6], [7.48, 5.91, 9.94], [7.7, 2.27, 11.77], [2.0, 1.66, 1.06], [11.26, 7.64, 0.96], [1.06, 1.06, 9.59], [1.68, 10.89, 8.95], [9.8, 5.91, 3.49], [7.72, 10.9, 11.82], [7.3, 4.72, 11.96], [10.63, 2.42, 7.67], [7.83, 0.55, 1.66], [7.31, 4.14, 8.31], [7.56, 0.41, 8.14], [3.6, 9.08, 4.37], [1.9, 8.58, 2.31], [6.05, 10.58, 8.38], [10.84, 11.44, 4.31], [2.85, 2.62, 9.88], [10.25, 0.96, 1.64]]}}, "density": {"method": "It's an input.", "g_per_cm3": 2.16}, "pressure": {"method": "The static pressure at that density, in r²SCAN+rVV10 by our DFT code.", "known_error": "It was within 1.5 GPa of VASP's in 19 films. It depends on the quench, and isn't a prediction of a deposited film's stress.", "gpa": -3.7}, "thermal_conductivity": {"method": "Calculated by the harmonic theory of Allen and Feldman, in r²SCAN+rVV10 without spin, by our plane-wave PAW DFT code. That relaxed the cell's atoms again at its volume, to 0.003 eV/Å, and found its force constants by perturbation theory, at 500 eV and the k-point (¼, ¼, ¼). They were interpolated to 4×4×4 wavevectors. The long-ranged forces of the Born charges are left out in this cell, and the levels there are smeared by 0.05 eV. A mode's diffusivity sums its couplings to the others by the heat flux, and we gave that sum's delta function a Gaussian's standard deviation of 1.3 meV, which is four spacings of the lower half of the modes. The modes have Bose–Einstein statistics, and the structure is frozen at every temperature. Anharmonicity, the long free paths of sound waves, any electrons' heat and a film's interfaces are left out.", "known_error": "It failed its check, and can read far too low. For 17 films of silicon nitride, silicon and carbon at room temperature, it gave a median 0.7 of the measured value, and 0.4 to 1.0 for eight in ten. It told them apart no better than one constant does. Hydrogenated silicon came out at a third of the measured value, and a bulk diamond-like carbon at under a tenth. Three carbon films read 0.8 to 1.5 at room temperature, and 0.4 to 0.9 at 100 K.", "cautions": ["Some of these results are doubtful; see the notes after them."], "at_300_k_w_per_m_k": 0.729, "along_x_y_and_z_at_300_k_w_per_m_k": [0.723, 0.55, 0.913], "by_temperature_w_per_m_k": {"100 K": 0.364, "150 K": 0.517, "200 K": 0.617, "250 K": 0.683, "300 K": 0.729, "400 K": 0.785, "500 K": 0.816, "600 K": 0.835}, "notes_on_the_results": {"cautions": ["In this cell, halving or doubling the Gaussian changes the value at 100 K by 13%.", "Its response to a field was very uneven, or off by over 10% by the program's estimate, so it was run again without the field."]}}, "run_times": ["r²SCAN+rVV10 relaxation, perturbation theory with a field and Allen–Feldman sums in our DFT code (109 atoms): 582 s on 16 vCPUs (AMD EPYC).", "r²SCAN+rVV10 relaxation, perturbation theory and Allen–Feldman sums in our DFT code (109 atoms): 1,512 s on 16 vCPUs (AMD EPYC)."]}